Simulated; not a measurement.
{"material": "amorphous SiO₂/largely crystalline HfO₂ with an oxide layer of 50% Eu and 50% Nb", "family": "dipole layers between amorphous silica and largely crystalline hafnia", "design": {"dopant": "Eu", "codopant": "Nb", "share": 50}, "added_cations_1e14_per_cm2": {"Eu": 3.63, "Nb": 3.63}, "method": "Learned potentials made this structure. NEP89 quenched the two films, and PET-MAD relaxed them, and then, with every mass set to 25 u, melted the middle of the stack at 5000 K, held it at 3200 K for 4.5 ps, cooled it to 1400 K in 9 ps and then to 100 K, and relaxed it. r²SCAN in VASP at 420 eV (PAW, Γ point, dipole correction) then relaxed it for up to 12 steps, towards 0.12 eV/Å. Atoms tagged 0 stayed where the potentials put them, and those tagged 2 moved as one body. A threshold shift is the vacuum step of a blank, which is the same stack with a layer of HfO₂, less this stack's. The learned potential is poor for open 4f shells, so it melted Y in place of Eu, and only the DFT relaxation tells the two apart. There Eu is trivalent, with its 4f electrons held in the core, so their levels are left out of the gap. Our DFT code has no PAW file of Eu, Gd or Yb with 4f in the core, so VASP calculated these cells. The undoped ones are our DFT code's.", "check_against_measurements": "This method missed its check: for six elements, differences between mean shifts were 0.32 V off, where 0.25 was allowed and predicting no change gives 0.44. That supports a large change's direction, and not its size. The other quantities are unchecked. No measured shift was compared for Eu. No measured shift was compared for Nb.", "limits": "There is no silicon channel, gate metal or fixed charge, and the layer was put at the interface by hand. The potentials have no explicit long-range electrostatics. PET-MAD's energies favour large dipoles more than r²SCAN's do, so it probably exaggerates differences between layers. The slab's free faces can set its gap. The melt's height is fixed by an assumed volume for each oxide, which the added thickness mostly repeats.", "note": "This is one small glass. Its step scatters from glass to glass by 0.6 to 1.2 V, depending on the layer, so only the mean of many is a prediction. A state's shares are of its weight inside VASP's PAW spheres, and another division would give other shares.", "zero_of_the_shifts": "The blank only adds HfO₂ to HfO₂, which should shift nothing, yet its vacuum step lies 0.26 ± 0.05 V from that of the stack with no layer, for an unknown cause. So the zero of these shifts is unsure by about that much, and those from the blank were mostly more negative than the measured ones. This layer's mean shift is negative from the blank and positive from the stack with no layer, so the calculation doesn't show which way it moves a threshold.", "threshold_shift_of_all_cells_V": {"mean": -0.213, "standard_error": 0.067, "cells": 127, "mean_from_the_stack_with_no_layer": 0.052}, "r2SCAN": {"vacuum_step_hafnia_less_silica_eV": 0.163, "slab_gap_eV": 2.581, "highest_filled_state_shares": {"O": 0.93, "Si": 0.0, "Hf": 0.06, "Nb": 0.0, "Eu": 0.01}, "lowest_empty_state_shares": {"O": 0.15, "Si": 0.01, "Hf": 0.0, "Nb": 0.82, "Eu": 0.01}, "threshold_shift_V": -1.84, "largest_force_left_eV_per_angstrom": 0.099, "dopants": {"Eu": {"effective_coordination_number": 5.8, "oxygen_bond_angstrom": 2.34, "share_of_its_oxygens_on_Si": 0.33, "share_of_its_oxygens_on_Hf": 0.44}, "Nb": {"effective_coordination_number": 4.52, "oxygen_bond_angstrom": 1.933, "share_of_its_oxygens_on_Si": 0.24, "share_of_its_oxygens_on_Hf": 0.41}}, "Si_O_Si_bridges": 42, "oxygens_on_one_Si": 11, "O_O_bonds": 0}, "structure_from_the_learned_potentials": {"cell_angstrom": [10.5, 10.5, 30.0], "elements": "O O O O Si O O Si Si Si O O Si O O O O Si Si O O O O O Si Si O Si O O O O O Si Si Si O Si Si Si Si O O O O O O Si O O O O O O O O O O Si Si Si O O Si O O Si O O O Si O O O Hf O O Hf O O O Hf O O Hf O Hf Hf O O O O Hf Hf Hf O O O Hf Hf O O O O O O O Hf Hf Hf Hf O O Hf Hf O O O O Hf O O Hf Hf O Hf O Hf O O O Hf O O O O O O Hf O O O O O O O O O O Nb O O Eu Nb O O O O O Eu Nb O O Eu O Eu O Nb", "tags": "010010111110011101101110100110101000000001110010011010100001000001101110212112121222212221121112211222222211111112221111121121121212121222221211111111111111111111111111", "positions_angstrom": [[6.782, 2.084, 7.695], [1.4, 6.159, 10.719], [2.41, 1.189, 8.493], [6.141, 0.869, 5.456], [3.498, 5.56, 14.089], [6.708, 7.78, 6.724], [5.67, 7.583, 11.941], [4.563, 3.711, 11.876], [0.089, 5.51, 9.968], [6.779, 8.768, 12.164], [5.777, 1.194, 17.091], [4.824, 8.987, 5.576], [7.979, 6.825, 7.142], [7.415, 0.188, 15.492], [4.575, 6.228, 10.006], [9.474, 6.66, 10.683], [10.348, 5.186, 8.377], [2.596, 0.386, 9.904], [8.156, 7.388, 9.997], [9.706, 1.882, 8.098], [1.678, 0.989, 11.092], [7.657, 8.397, 13.419], [7.095, 6.207, 10.181], [5.014, 4.557, 7.892], [5.342, 0.856, 11.294], [10.426, 5.354, 6.762], [1.465, 5.712, 6.31], [9.38, 5.448, 12.178], [2.136, 9.362, 9.524], [2.702, 5.34, 8.588], [6.244, 3.631, 15.551], [10.083, 3.88, 6.205], [8.12, 5.243, 13.051], [9.359, 0.531, 8.932], [7.016, 2.098, 6.082], [4.957, 0.007, 6.184], [5.346, 5.989, 5.634], [6.513, 0.741, 8.552], [1.21, 9.049, 8.216], [5.143, 7.518, 6.244], [9.977, 2.309, 6.551], [7.735, 8.698, 10.8], [9.791, 0.023, 13.356], [0.062, 6.183, 12.988], [9.336, 6.486, 6.266], [7.905, 10.429, 8.571], [4.053, 0.253, 10.546], [2.366, 6.455, 7.461], [0.948, 1.643, 6.216], [6.049, 10.214, 12.191], [6.284, 1.262, 10.051], [7.331, 5.355, 7.331], [2.576, 6.622, 13.185], [8.602, 1.874, 5.742], [3.987, 3.721, 10.324], [1.222, 7.476, 8.006], [6.362, 3.542, 5.682], [3.753, 7.246, 7.107], [2.174, 0.802, 6.896], [5.761, 6.23, 11.089], [5.979, 4.816, 6.612], [10.334, 9.829, 8.491], [5.356, 10.391, 7.781], [4.13, 4.898, 9.209], [1.809, 9.721, 6.868], [5.754, 4.831, 11.9], [5.875, 0.012, 15.956], [3.577, 0.885, 6.076], [9.654, 0.485, 10.564], [10.309, 7.854, 16.21], [1.322, 6.894, 12.223], [8.545, 7.534, 8.462], [7.608, 5.601, 22.718], [9.362, 1.617, 20.954], [2.356, 6.72, 23.015], [5.956, 1.801, 20.854], [10.124, 9.182, 18.55], [9.358, 1.469, 23.016], [7.748, 6.844, 18.755], [7.606, 8.128, 22.526], [1.372, 3.777, 17.946], [4.106, 4.137, 24.115], [4.098, 2.88, 22.532], [5.857, 8.093, 24.478], [2.356, 1.472, 23.016], [5.586, 5.805, 16.935], [5.858, 6.719, 23.01], [4.106, 9.386, 24.112], [2.359, 5.286, 24.544], [7.301, 9.756, 19.387], [5.028, 2.189, 12.162], [0.603, 8.127, 22.528], [7.731, 8.086, 20.453], [0.589, 2.853, 20.44], [3.949, 3.267, 20.442], [5.86, 5.285, 24.538], [0.604, 2.878, 22.533], [4.565, 10.007, 20.008], [5.736, 0.78, 19.148], [5.858, 1.47, 23.014], [9.357, 2.842, 24.486], [2.354, 8.094, 24.484], [5.856, 0.034, 24.541], [2.358, 0.036, 24.542], [4.106, 0.355, 22.722], [7.606, 2.877, 22.53], [8.76, 5.052, 16.522], [4.376, 7.381, 16.571], [7.628, 3.24, 20.311], [1.314, 8.576, 17.393], [3.883, 8.253, 20.268], [5.825, 4.382, 20.635], [7.79, 1.706, 18.846], [0.606, 9.382, 24.113], [7.607, 9.382, 24.111], [9.358, 0.032, 24.543], [0.326, 1.46, 18.84], [2.392, 1.825, 20.935], [5.896, 7.141, 20.806], [9.155, 0.238, 19.459], [9.342, 6.895, 20.914], [7.607, 0.352, 22.724], [1.977, 5.514, 18.868], [5.876, 5.72, 19.034], [9.356, 8.091, 24.481], [0.405, 8.094, 20.337], [7.829, 7.45, 16.034], [7.608, 4.136, 24.111], [9.398, 9.415, 20.93], [9.356, 5.285, 24.54], [4.277, 2.238, 18.794], [0.607, 4.134, 24.117], [2.096, 8.914, 19.298], [5.856, 2.845, 24.482], [9.917, 2.331, 16.246], [0.607, 0.351, 22.723], [0.609, 5.6, 22.724], [2.356, 2.844, 24.488], [9.359, 6.718, 23.011], [4.098, 8.13, 22.528], [3.953, 4.826, 18.814], [4.106, 5.603, 22.723], [2.541, 6.885, 17.407], [3.095, 4.932, 15.504], [1.181, 0.078, 16.602], [4.69, 7.478, 18.638], [2.649, 2.025, 16.046], [9.466, 4.017, 20.122], [4.804, 6.496, 14.499], [0.951, 2.077, 17.12], [1.901, 0.108, 13.61], [5.522, 9.029, 16.503], [4.361, 3.563, 16.757], [9.02, 6.691, 17.248], [2.238, 6.904, 20.752], [4.615, 0.345, 14.918], [3.613, 4.266, 13.048], [0.283, 6.721, 18.626], [0.923, 8.477, 12.001], [8.841, 9.196, 14.961], [2.727, 0.18, 15.203], [7.005, 4.074, 18.476], [2.858, 8.879, 15.895], [7.753, 2.791, 16.81], [9.966, 4.396, 11.029], [6.867, 5.636, 14.931], [2.086, 4.28, 20.482], [0.391, 10.331, 11.972]]}, "structure_after_r2SCAN": {"cell_angstrom": [10.5, 10.5, 30.0], "elements": "O O O O Si O O Si Si Si O O Si O O O O Si Si O O O O O Si Si O Si O O O O O Si Si Si O Si Si Si Si O O O O O O Si O O O O O O O O O O Si Si Si O O Si O O Si O O O Si O O O Hf O O Hf O O O Hf O O Hf O Hf Hf O O O O Hf Hf Hf O O O Hf Hf O O O O O O O Hf Hf Hf Hf O O Hf Hf O O O O Hf O O Hf Hf O Hf O Hf O O O Hf O O O O O O Hf O O O O O O O O O O Nb O O Eu Nb O O O O O Eu Nb O O Eu O Eu O Nb", "tags": "010010111110011101101110100110101000000001110010011010100001000001101110212112121222212221121112211222222211111112221111121121121212121222221211111111111111111111111111", "positions_angstrom": [[6.782, 2.084, 7.695], [1.32, 6.209, 10.641], [2.41, 1.189, 8.493], [6.141, 0.869, 5.456], [3.298, 5.656, 13.948], [6.708, 7.78, 6.724], [5.607, 7.696, 11.871], [4.515, 3.768, 11.886], [0.045, 5.467, 9.957], [6.764, 8.823, 12.14], [5.316, 1.229, 16.874], [4.824, 8.987, 5.576], [7.979, 6.825, 7.142], [7.127, 0.333, 15.419], [4.495, 6.256, 9.996], [9.369, 6.536, 10.662], [10.348, 5.186, 8.377], [2.547, 0.402, 9.923], [8.121, 7.381, 9.993], [9.706, 1.882, 8.098], [1.528, 1.039, 10.98], [7.584, 8.382, 13.412], [6.981, 6.271, 10.131], [5.014, 4.557, 7.892], [5.31, 0.916, 11.313], [10.426, 5.354, 6.762], [1.465, 5.712, 6.31], [9.342, 5.33, 12.147], [2.154, 9.362, 9.512], [2.702, 5.34, 8.588], [5.933, 3.692, 15.261], [10.083, 3.88, 6.205], [8.05, 5.128, 12.955], [9.359, 0.531, 8.932], [7.016, 2.098, 6.082], [4.957, 0.007, 6.184], [5.346, 5.989, 5.634], [6.513, 0.741, 8.552], [1.21, 9.049, 8.216], [5.143, 7.518, 6.244], [9.977, 2.309, 6.551], [7.765, 8.704, 10.809], [9.574, 0.126, 13.294], [0.003, 6.113, 12.935], [9.336, 6.486, 6.266], [7.905, 10.429, 8.571], [3.977, 0.321, 10.641], [2.366, 6.455, 7.461], [0.948, 1.643, 6.216], [6.076, 10.285, 12.173], [6.216, 1.278, 10.027], [7.331, 5.355, 7.331], [2.462, 6.753, 13.028], [8.602, 1.874, 5.742], [4.019, 3.719, 10.308], [1.222, 7.476, 8.006], [6.362, 3.542, 5.682], [3.753, 7.246, 7.107], [2.174, 0.802, 6.896], [5.674, 6.314, 11.076], [5.979, 4.816, 6.612], [10.334, 9.829, 8.491], [5.356, 10.391, 7.781], [4.13, 4.898, 9.209], [1.809, 9.721, 6.868], [5.65, 4.954, 11.957], [5.566, 0.044, 15.771], [3.577, 0.885, 6.076], [9.508, 0.572, 10.544], [10.087, 7.794, 16.04], [1.163, 6.943, 12.131], [8.545, 7.534, 8.462], [7.179, 5.636, 22.449], [8.954, 1.633, 20.691], [1.927, 6.755, 22.746], [5.542, 1.815, 20.612], [9.724, 9.23, 18.258], [8.929, 1.504, 22.747], [7.359, 6.818, 18.596], [7.177, 8.162, 22.257], [1.008, 3.86, 17.67], [3.677, 4.171, 23.846], [3.669, 2.915, 22.263], [5.428, 8.128, 24.209], [1.927, 1.506, 22.747], [5.252, 5.839, 16.761], [5.429, 6.754, 22.741], [3.677, 9.42, 23.844], [1.93, 5.321, 24.276], [6.894, 9.78, 19.148], [5.04, 2.267, 12.176], [0.174, 8.162, 22.26], [7.313, 8.122, 20.217], [0.15, 2.884, 20.194], [3.514, 3.309, 20.212], [5.431, 5.32, 24.269], [0.176, 2.912, 22.264], [4.171, 10.016, 19.755], [5.327, 0.806, 18.922], [5.429, 1.504, 22.746], [8.928, 2.876, 24.217], [1.925, 8.128, 24.215], [5.428, 0.068, 24.272], [1.929, 0.07, 24.273], [3.677, 0.389, 22.453], [7.177, 2.912, 22.261], [8.431, 5.045, 16.362], [4.054, 7.411, 16.41], [7.189, 3.244, 20.065], [1.001, 8.64, 17.204], [3.497, 8.276, 20.054], [5.433, 4.412, 20.423], [7.367, 1.704, 18.612], [0.178, 9.417, 23.844], [7.178, 9.416, 23.842], [8.929, 0.067, 24.274], [-0.134, 1.529, 18.545], [1.942, 1.866, 20.664], [5.474, 7.177, 20.579], [8.736, 0.258, 19.207], [8.934, 6.952, 20.67], [7.178, 0.387, 22.455], [1.622, 5.564, 18.655], [5.5, 5.746, 18.842], [8.927, 8.125, 24.212], [0.002, 8.136, 20.12], [7.566, 7.545, 15.964], [7.18, 4.17, 23.842], [8.989, 9.44, 20.655], [8.927, 5.319, 24.271], [3.86, 2.259, 18.602], [0.178, 4.168, 23.848], [1.692, 8.976, 19.114], [5.427, 2.879, 24.214], [9.627, 2.404, 15.861], [0.178, 0.385, 22.454], [0.18, 5.634, 22.455], [1.927, 2.879, 24.219], [8.93, 6.753, 22.742], [3.669, 8.164, 22.259], [3.57, 4.88, 18.646], [3.677, 5.638, 22.454], [2.202, 6.954, 17.24], [2.807, 5.085, 15.351], [0.804, 0.095, 16.316], [4.343, 7.521, 18.43], [2.362, 2.052, 15.841], [9.013, 4.024, 19.838], [4.587, 6.593, 14.348], [0.602, 2.149, 16.855], [1.703, 0.135, 13.388], [5.242, 9.048, 16.281], [4.104, 3.618, 16.602], [8.735, 6.679, 17.14], [1.845, 6.933, 20.501], [4.374, 0.347, 14.65], [3.443, 4.33, 12.941], [-0.074, 6.758, 18.46], [0.65, 8.479, 11.9], [8.696, 9.342, 15.003], [2.485, 0.229, 15.03], [6.497, 4.029, 18.222], [2.6, 8.951, 15.791], [7.423, 2.752, 16.53], [9.999, 4.313, 11.0], [6.659, 5.728, 14.74], [1.641, 4.305, 20.228], [0.234, 10.378, 11.946]]}, "run_times": ["melt and quench of 2 cells with the learned potential PET-MAD, 64 runs (168 atoms): 2,501 to 6,194 s each on 4 vCPUs (AMD EPYC, Intel Xeon).", "r²SCAN relaxation in VASP, 128 runs (168 atoms): 1,434 to 18,487 s each on 16 vCPUs (AMD EPYC, Intel Xeon).", "HSE06 single point in VASP, 4 runs (168 atoms): 1,682 to 2,807 s each on 16 vCPUs (AMD EPYC, Intel Xeon)."]}